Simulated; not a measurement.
{"formula": "BaZn2AlSi", "space_group": "I4mm", "property": "optical response and colour of a metal", "method": {"name": "r²SCAN", "program": "dft", "known_error": "In our tests on 21 metals, its reflectance near 633 nm missed the measured one by 4 percentage points in the median, but by 19 to 28 in copper, TiN and AuAl₂, and in an earlier test by 38 in VN."}, "notes": ["The spectrum is that of independent particles, without local fields or spin–orbit coupling. The free electrons' damping isn't calculated, but taken as 0.1 eV. The transitions between bands are smeared by 0.1 eV, and their lifetimes, which would smooth peaks and dips, are left out.", "A reflectance is a flat surface's at normal incidence, and the colour is that of its mirror reflection in daylight. They and ε are means over polarisations. The film is free-standing and has that mean ε, and the sunlight is AM1.5G. The sphere is far smaller than the wavelength, and a value for a range is a mean over photon energy. The dip is the lowest clear local minimum from 390 to 750 nm, and its place is only rough.", "The lowest plasmon is taken as the first energy at which ε₁ rises through zero with an ε₂ under 2, or under 5 if that zero is sharp. The strongest peak of energy loss can lie far higher. Over 8 eV ε₁ often grazes zero, so the plasmon can be many eV wide, and another zero could have counted. Its energy hasn't been tested against measurement."], "values": {"unscreened_plasma_energy_of_free_electrons_eV": 4.31, "least_unscreened_plasma_energy_over_polarisations_eV": 3.36, "polarisation_of_plasmon_and_onset": "across c", "lowest_plasmon_eV": 12.06, "interband_onset_eV": null, "reflectance_percent": {"450 nm": 55, "550 nm": 51, "633 nm": 47, "650 nm": 46}, "permittivity_at_633_nm": {"ε1": 8.5, "ε2": 18}, "dip_in_reflectance": {"wavelength_nm": 670, "reflectance_percent": 45}, "interband_ε2": {"0.5 eV": 28, "0.75 eV": 31, "1 eV": 19, "1.25 eV": 15, "1.5 eV": 18, "2 eV": 19, "3 eV": 20, "5 eV": 5.5}, "colour_CIELAB": {"L*": 76, "a*": 1, "b*": -4, "C*": 4}, "sunlight_absorbed_by_an_opaque_piece_percent": 46, "daylight_through_a_10_nm_film_percent": 22, "width_of_hyperbolic_range_eV": 0.0, "absorption_of_a_small_sphere_in_water_um2_per_um3": {"400 to 700 nm": 11, "700 to 1350 nm": 6.8}, "mean_interband_ε2_from_800_to_2500_nm": 22}, "structure": {"cell": {"a": 4.46, "c": 10.784}, "sites": [["Ba", "2a", 0, 0, 0], ["Zn", "4b", 0, 0.5, 0.2474], ["Al", "2a", 0, 0, 0.3794], ["Si", "2a", 0, 0, 0.62]], "relaxed_in": "r²SCAN", "starting_structure": "a calculated one from the Open Quantum Materials Database"}, "ground_state": {"method": "r²SCAN", "program": "dft", "energy_above_hull_meV_per_atom": 43, "magnetic_order": "none"}, "notes_on_the_results": {"notes": ["The free electrons' plasma energy is 4.31 eV (4.7 across c and 3.4 along c). The plasmon is given for light polarised across c, where the crystal conducts best. That polarisation's ε₁ first rises through zero at 1.32 eV, but with an ε₂ of 13 that is too damped to count as a plasmon. The lowest zero that is sharp, or has little loss, is the plasmon at 12.06 eV.", "Up to 8 eV, the mean ε₂ of the transitions between bands has local peaks of 37 at 0.6 eV and 23 at 2.7 eV. For light polarised across c, the ε₂ of the transitions between bands is already over 1 at 0.3 eV, the lowest energy that is looked at, so no onset is given. A clear window, in which it stays under 1 just above the plasmon, is looked for only where the plasmon lies under 5 eV.", "At 633 nm, depending on the polarisation, it reflects 44% across c and 53% along c, a contrast of 9 points.", "The absorption of a small sphere of it in water has no strong, clear peak between 0.5 and 5 eV, but rises to 92 μm² per μm³ by 5 eV. The sphere's plasmon needs ε₁ near −3.5 and a small ε₂.", "From 0.74 eV to 1.32 eV, ε₁ is negative for one polarisation and positive for another, and that is the widest of several such stretches. But to count as hyperbolic it has to be larger in size than ε₂ in both, and no such range is 0.05 eV wide. Within that stretch it comes nearest at 1.04 eV, where ε is −14 + 20i across c and 14 + 20i along c."]}, "run_times": {"this_property": ["r²SCAN single point with independent-particle optics (5 atoms, 576 k-points, 58 bands, k·p interpolation between the k-points): 34 s on 4 vCPUs (AMD EPYC)."]}}